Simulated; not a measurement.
{"formula": "FeNi3Cu4", "space_group": "C2/m", "property": "magnetic ground state among collinear orders", "method": {"name": "r²SCAN", "program": "dft", "known_error": "On metals of V to Ni other than oxides and halides in our tests, it told rightly whether a magnet has a net moment or is an antiferromagnet in 82 of 96, made strong magnets' net moments 14% too large on average, and gave moments to 13 of 22 that have no magnetic order. Its competing phases and elements may have used any of our builds. Put on one zero, their energies agreed within 0.13 meV per atom in nine of ten, but about one magnetic run in fifty ended in another state."}, "notes": ["The moments are spins alone, and a site's is that within a sphere whose radius is about 0.4 of its atom's shortest bond.", "A label such as Ni1 counts that element's sites, in the structure's order.", "r²SCAN puts the magnetic metals Cr, Fe and Co too low in energy beside many of their compounds, so one that has been made can seem unstable, most of all where that element is among its competing phases.", "Plain r²SCAN's moments in the antiferromagnetic metals that we tested were about right where the measured ones are large, but 1 to 2 μB too high where those are about 2 μB or less. Plain r²SCAN also gives moments, small or large, to many metals that have no magnetic order."], "caution": "Some of these results are doubtful; see the notes after them.", "values": {"magnetic_order": "antiferromagnetic", "kind_of_order_is_decided_in_this_method": false, "net_moment_μB_per_formula_unit": 0.0, "site_moments_μB": {"Fe": [3.05, -3.05], "Ni1": [0.73, -0.73], "Ni2": [0.53, -0.53], "Cu2": [0.03, -0.03]}, "list_of_orders": [{"order": "the ground state's order (spins opposed in none of the Fe–Fe pairs at 2.51 Å, none at 4.32 Å and all at 8.33 Å)", "energy_meV_per_magnetic_atom": -5.7}, {"order": "spins opposed in none of the Fe–Fe pairs at 2.51 Å, none at 4.32 Å and half at 8.33 Å", "energy_meV_per_magnetic_atom": -3.2}, {"order": "parallel spins", "energy_meV_per_magnetic_atom": 0}, {"order": "spins opposed in none of the Fe–Fe pairs at 2.51 Å, all at 4.32 Å and all at 8.33 Å", "energy_meV_per_magnetic_atom": 35}, {"order": "spins opposed in all of the Fe–Fe pairs at 2.51 Å, all at 4.32 Å and half at 8.33 Å", "energy_meV_per_magnetic_atom": 75}]}, "structure": {"cell": {"a": 16.477, "b": 2.511, "c": 4.33, "beta": 95.71}, "sites": [["Fe", "2a", 0, 0, 0], ["Ni", "2d", 0, 0.5, 0.5], ["Ni", "4i", 0.1215, 0, 0.3632], ["Cu", "4i", 0.2523, 0, 0.7473], ["Cu", "4i", 0.3732, 0, 0.1374]], "relaxed_in": "r²SCAN", "starting_structure": "a calculated one from the Alexandria database"}, "ground_state": {"method": "r²SCAN", "program": "dft", "energy_above_hull_meV_per_atom": 91}, "notes_on_the_results": {"notes": ["By their coarse meshes of k-points, the list's energies can be several meV off.", "The magnetic order is undecided, since the lowest states are too close to rank with confidence. One of them has a net moment of 4.6 μB per formula unit, and the values are for another. Spins are parallel out to 4.36 Å, and opposed in all of the Ni2–Ni2 pairs at 4.46 Å and in none at 4.84 Å. The spins form (100) layers 2.0 to 4.2 Å apart, three up and three down.", "This is the lowest state found from 11 collinear starts. The list's distances and energies, per Fe or Ni atom, are from rougher runs with fewer k-points, on the structure relaxed from parallel spins. With the two compared states relaxed and with the full k-points, this state lies 3.3 meV per Fe or Ni atom below parallel spins. The list leaves out further states, from +37 up."]}}